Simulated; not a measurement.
{"material": "amorphous Si₀.₉Sc₀.₁O₁.₉₅ on InAlAs₂", "family": "amorphous insulators on silicon, germanium and other cubic channels", "design": {"channel": "InAlAs2", "host": "Si", "guest": "Sc", "share": 0.1, "nitrogen": 0}, "what": "one cell of amorphous Si₀.₉Sc₀.₁O₁.₉₅", "formula": "Sc4O76Si35", "method": "Quenched from the melt with the learned potential PET-MAD, which also gave the vibrations, and relaxed with its cell in r²SCAN (our DFT code). The gap with vibrations is from one snapshot, so its difference from the gap at rest is noisy. A gap is at Γ. It passes over one filled level for every 20 anions, and up to as many empty ones that are spread over fewer than ten atoms. The optical permittivity is from r²SCAN in VASP.", "check_against_measurements": {"summary": "This method failed its check, against internal photoemission from one group on 12 channels and photoemission from seven groups on silicon. Between channels, a change in the insulator's conduction edge over the channel's valence edge was 0.68 eV off (root mean square), where 0.5 was allowed and predicting no change gives 0.70. A change of insulator was 0.69 eV off for electrons, against 0.64, and 0.87 for holes, against 0.92. Without silica, both were about twice as far off as predicting no change. Against internal photoemission, the conduction edges of insulators other than silica lay 0.5 eV too low on silicon, on average, and 0.5 eV too high on germanium. Barriers for holes were 0.7 eV too high on average, and Al₂O₃'s and HfO₂'s on silicon 0.9 to 2.3 eV too high. Nine of the alloy channels weren't compared, SiGe among them. The channel's gap, which the barrier for electrons subtracts, is unchecked, as are the density, the permittivity and the bonds.", "properties": {}}, "caveats": ["By our own rule, a cell is partly crystallised if its cations' strongest Bragg peak is over half a perfect crystal's. Glassy ones have 0.15 to 0.4 of it, and some lie between.", "The hybrid's gaps of these glasses can miss those of real films by about 2 eV either way. Silica's is 9.9 eV against a measured 8.9 (Afanas'ev and Stesmans, 2000)."], "quench_ps": 13.8, "partly_crystallised": false, "density_g_cm3": 2.45, "optical_permittivity_zz": 2.33, "gap_ev": {"r2scan": 5.72, "hse06": 7.122, "dielectric_dependent_pbe0": 9.928, "dielectric_dependent_pbe0_with_vibrations": 8.633}, "cations": {"Sc": {"anions_around": 5.25, "median_bond_angstrom": 2.115}, "Si": {"anions_around": 4.0, "median_bond_angstrom": 1.62}}, "largest_force_left_ev_angstrom": 0.023, "structure_from_learned_potential": {"lattice_angstrom": [[11.754, 0.0, 0.0], [0.0, 11.754, 0.0], [0.0, 0.0, 11.754]], "sites_fractional": [["O", 0.4908, 0.4653, 0.0067], ["O", 0.011, 0.2531, 0.9767], ["O", 0.9658, 0.546, 0.4999], ["O", 0.1653, 0.4511, 0.4667], ["Si", 0.3001, 0.4539, 0.4381], ["O", 0.1298, 0.0465, 0.6249], ["O", 0.1362, 0.1137, 0.8379], ["Si", 0.131, 0.0471, 0.4867], ["Si", 0.9709, 0.3602, 0.0531], ["Si", 0.4686, 0.6493, 0.4115], ["O", 0.8744, 0.6483, 0.6692], ["Si", 0.7047, 0.0285, 0.5737], ["Si", 0.0017, 0.6704, 0.2694], ["O", 0.5657, 0.6687, 0.911], ["Si", 0.8928, 0.1511, 0.4658], ["O", 0.7785, 0.4467, 0.5963], ["Si", 0.8445, 0.3373, 0.6582], ["Si", 0.7775, 0.4935, 0.9598], ["Si", 0.1103, 0.158, 0.9682], ["Si", 0.0462, 0.4793, 0.4101], ["O", 0.9513, 0.4225, 0.6942], ["O", 0.8276, 0.0378, 0.5101], ["O", 0.8751, 0.6335, 0.2312], ["O", 0.5217, 0.7285, 0.5117], ["Si", 0.0624, 0.8029, 0.4846], ["Si", 0.8944, 0.5256, 0.6156], ["O", 0.7061, 0.3784, 0.9601], ["O", 0.7073, 0.0211, 0.1383], ["O", 0.4195, 0.7328, 0.3103], ["O", 0.6972, 0.1325, 0.9234], ["O", 0.5588, 0.5125, 0.7847], ["Sc", 0.959, 0.9565, 0.8925], ["O", 0.5846, 0.3365, 0.4363], ["O", 0.107, 0.614, 0.9709], ["O", 0.8944, 0.8457, 0.7894], ["O", 0.0689, 0.8405, 0.9813], ["Si", 0.6434, 0.6233, 0.8007], ["Si", 0.1845, 0.6901, 0.6732], ["O", 0.0861, 0.4228, 0.0935], ["O", 0.3088, 0.9951, 0.7496], ["O", 0.3601, 0.3881, 0.748], ["O", 0.7075, 0.0672, 0.7064], ["O", 0.9996, 0.7581, 0.372], ["O", 0.5776, 0.948, 0.9655], ["Si", 0.8619, 0.3323, 0.2974], ["O", 0.0634, 0.7288, 0.1597], ["O", 0.4477, 0.1695, 0.3928], ["O", 0.9273, 0.9279, 0.1912], ["O", 0.1234, 0.9177, 0.4425], ["O", 0.2423, 0.8675, 0.2102], ["O", 0.3282, 0.4144, 0.3117], ["Si", 0.2135, 0.0907, 0.725], ["Si", 0.4867, 0.5523, 0.9002], ["O", 0.8903, 0.3248, 0.161], ["O", 0.4862, 0.2347, 0.6168], ["O", 0.8854, 0.2433, 0.568], ["O", 0.7335, 0.5692, 0.071], ["O", 0.0705, 0.719, 0.7445], ["O", 0.8102, 0.9399, 0.9897], ["O", 0.3062, 0.1255, 0.2208], ["Sc", 0.3858, 0.4234, 0.1607], ["Si", 0.4478, 0.9223, 0.007], ["O", 0.9083, 0.4544, 0.9747], ["Sc", 0.5866, 0.3343, 0.0566], ["O", 0.2835, 0.7731, 0.7176], ["O", 0.6294, 0.1188, 0.5026], ["O", 0.4051, 0.9567, 0.3303], ["O", 0.8986, 0.6987, 0.0162], ["O", 0.1559, 0.7157, 0.5394], ["O", 0.1953, 0.434, 0.8923], ["O", 0.7551, 0.4178, 0.3199], ["O", 0.3867, 0.0455, 0.0244], ["O", 0.2719, 0.2044, 0.6789], ["Si", 0.6899, 0.0168, 0.9979], ["Si", 0.5359, 0.2176, 0.4872], ["Si", 0.1704, 0.4987, 0.0137], ["Si", 0.0348, 0.715, 0.0217], ["O", 0.4475, 0.8547, 0.1261], ["O", 0.248, 0.0945, 0.4339], ["Si", 0.807, 0.6742, 0.1183], ["Si", 0.9468, 0.7625, 0.6983], ["O", 0.5662, 0.5565, 0.3685], ["Si", 0.8061, 0.9185, 0.135], ["O", 0.8961, 0.094, 0.8269], ["Si", 0.5766, 0.7995, 0.6164], ["O", 0.7451, 0.7941, 0.149], ["O", 0.3861, 0.8569, 0.9031], ["O", 0.6492, 0.7123, 0.6972], ["Si", 0.2787, 0.4879, 0.7963], ["Si", 0.3738, 0.8491, 0.2454], ["O", 0.5628, 0.3963, 0.2144], ["Si", 0.3663, 0.2976, 0.6449], ["O", 0.7636, 0.5738, 0.8477], ["O", 0.065, 0.0463, 0.0332], ["O", 0.4291, 0.2597, 0.0883], ["O", 0.0739, 0.5611, 0.3035], ["O", 0.6588, 0.8988, 0.5668], ["O", 0.2791, 0.5239, 0.089], ["O", 0.837, 0.2067, 0.351], ["Si", 0.7731, 0.143, 0.8016], ["O", 0.2268, 0.2034, 0.026], ["O", 0.9764, 0.372, 0.3626], ["O", 0.9673, 0.8296, 0.5791], ["Si", 0.3391, 0.1561, 0.0904], ["Si", 0.6169, 0.429, 0.3383], ["Sc", 0.0946, 0.9152, 0.143], ["O", 0.3619, 0.5765, 0.4616], ["O", 0.0241, 0.1194, 0.4401], ["O", 0.3448, 0.3615, 0.5276], ["Si", 0.3527, 0.0839, 0.3449], ["O", 0.3578, 0.5792, 0.8634], ["O", 0.217, 0.5577, 0.6945], ["O", 0.4823, 0.862, 0.6954], ["O", 0.7764, 0.2748, 0.7591], ["Si", 0.3653, 0.8705, 0.767]]}, "structure_after_r2scan": {"lattice_angstrom": [[12.019, 0.295, 0.14], [0.295, 11.627, 0.021], [0.14, 0.021, 11.547]], "sites_fractional": [["O", 0.4973, 0.4585, 0.001], ["O", 0.0152, 0.2619, 0.9718], ["O", 0.9772, 0.5449, 0.515], ["O", 0.1687, 0.4431, 0.4578], ["Si", 0.3026, 0.4503, 0.4377], ["O", 0.1296, 0.0538, 0.626], ["O", 0.1318, 0.1071, 0.841], ["Si", 0.1304, 0.0512, 0.4862], ["Si", 0.9761, 0.3686, 0.0546], ["Si", 0.4635, 0.6425, 0.4073], ["O", 0.8896, 0.6504, 0.6887], ["Si", 0.7054, 0.0207, 0.5686], ["Si", 0.9994, 0.6742, 0.2734], ["O", 0.5602, 0.6649, 0.9047], ["Si", 0.8885, 0.1482, 0.4669], ["O", 0.7815, 0.4635, 0.6001], ["Si", 0.8322, 0.3419, 0.66], ["Si", 0.7793, 0.5006, 0.9706], ["Si", 0.1118, 0.161, 0.9719], ["Si", 0.0468, 0.4751, 0.4137], ["O", 0.9411, 0.4107, 0.7047], ["O", 0.8285, 0.0323, 0.5079], ["O", 0.8744, 0.6462, 0.2395], ["O", 0.5249, 0.7215, 0.5013], ["Si", 0.0694, 0.8054, 0.4868], ["Si", 0.8995, 0.5265, 0.629], ["O", 0.7193, 0.3818, 0.9796], ["O", 0.695, 0.0345, 0.1401], ["O", 0.4091, 0.7271, 0.3076], ["O", 0.6772, 0.1405, 0.922], ["O", 0.5648, 0.5051, 0.7781], ["Sc", 0.9575, 0.9721, 0.8971], ["O", 0.5809, 0.3264, 0.4315], ["O", 0.1086, 0.6176, 0.9716], ["O", 0.9064, 0.8542, 0.7983], ["O", 0.0642, 0.8486, 0.9841], ["Si", 0.6429, 0.6162, 0.7955], ["Si", 0.1944, 0.6882, 0.6725], ["O", 0.0882, 0.4256, 0.0952], ["O", 0.3063, 0.9895, 0.7444], ["O", 0.371, 0.3795, 0.7533], ["O", 0.7036, 0.0649, 0.703], ["O", 0.0057, 0.7646, 0.3751], ["O", 0.5794, 0.9442, 0.9667], ["Si", 0.8635, 0.3341, 0.3007], ["O", 0.0601, 0.7324, 0.1619], ["O", 0.4438, 0.1623, 0.3923], ["O", 0.9182, 0.941, 0.1934], ["O", 0.1289, 0.9196, 0.4441], ["O", 0.2375, 0.8694, 0.2075], ["O", 0.3411, 0.4108, 0.3108], ["Si", 0.2122, 0.09, 0.726], ["Si", 0.4889, 0.5475, 0.8941], ["O", 0.9005, 0.3289, 0.1647], ["O", 0.4844, 0.22, 0.6153], ["O", 0.8701, 0.2423, 0.5692], ["O", 0.7355, 0.5857, 0.078], ["O", 0.0832, 0.7218, 0.7488], ["O", 0.8055, 0.9514, 0.9912], ["O", 0.3089, 0.1306, 0.2172], ["Sc", 0.3958, 0.4234, 0.1553], ["Si", 0.4501, 0.9193, 0.0023], ["O", 0.9105, 0.4676, 0.9813], ["Sc", 0.5919, 0.3158, 0.0412], ["O", 0.2927, 0.7661, 0.7142], ["O", 0.6293, 0.1073, 0.4911], ["O", 0.3949, 0.9522, 0.3306], ["O", 0.9001, 0.7085, 0.02], ["O", 0.1641, 0.7149, 0.5375], ["O", 0.2017, 0.4334, 0.8929], ["O", 0.7509, 0.4158, 0.3203], ["O", 0.3873, 0.0456, 0.0155], ["O", 0.2715, 0.2044, 0.6876], ["Si", 0.6805, 0.0211, 0.9983], ["Si", 0.5331, 0.2074, 0.4816], ["Si", 0.1726, 0.4993, 0.016], ["Si", 0.0331, 0.7214, 0.022], ["O", 0.4432, 0.8516, 0.1236], ["O", 0.2415, 0.1021, 0.4308], ["Si", 0.8085, 0.687, 0.1241], ["Si", 0.959, 0.7648, 0.7077], ["O", 0.5567, 0.5459, 0.3548], ["Si", 0.8, 0.933, 0.1399], ["O", 0.8805, 0.1065, 0.8286], ["Si", 0.5793, 0.7925, 0.6053], ["O", 0.7435, 0.809, 0.1559], ["O", 0.3952, 0.8529, 0.8971], ["O", 0.6506, 0.7028, 0.6875], ["Si", 0.2869, 0.4838, 0.7976], ["Si", 0.3659, 0.8471, 0.2429], ["O", 0.5709, 0.3755, 0.2044], ["Si", 0.3677, 0.2892, 0.6482], ["O", 0.7597, 0.5701, 0.8496], ["O", 0.0639, 0.0555, 0.0441], ["O", 0.4271, 0.2591, 0.0773], ["O", 0.0672, 0.5581, 0.304], ["O", 0.6633, 0.8903, 0.5609], ["O", 0.2788, 0.52, 0.0898], ["O", 0.8397, 0.2054, 0.3485], ["Si", 0.7577, 0.1486, 0.797], ["O", 0.2263, 0.2048, 0.0216], ["O", 0.9696, 0.374, 0.3727], ["O", 0.975, 0.8312, 0.5848], ["Si", 0.3395, 0.1588, 0.0835], ["Si", 0.6147, 0.4169, 0.3296], ["Sc", 0.0875, 0.9188, 0.1499], ["O", 0.3614, 0.5722, 0.4649], ["O", 0.0199, 0.12, 0.4424], ["O", 0.3437, 0.357, 0.5315], ["Si", 0.3486, 0.085, 0.3432], ["O", 0.3616, 0.5759, 0.8613], ["O", 0.227, 0.5526, 0.6918], ["O", 0.4827, 0.8589, 0.6831], ["O", 0.7511, 0.2821, 0.7538], ["Si", 0.3692, 0.8648, 0.7605]]}, "run_times": ["r²SCAN and HSE06 on the channel's crystal in our DFT code (8 atoms): 322 s on 16 vCPUs (Intel Xeon).", "melt, quench and vibrations of the glass with PET-MAD, 6 runs (115 atoms): 929 to 3,135 s each on 4 vCPUs (AMD EPYC, Intel Xeon).", "r²SCAN relaxation of the glass in our DFT code, 6 runs (115 atoms): 183 to 496 s each on 16 vCPUs (AMD EPYC, Intel Xeon).", "levels of the glass in our DFT code, once with HSE06 and twice with dielectric-dependent PBE0, 6 runs (115 atoms): 244 to 432 s each on 16 vCPUs (AMD EPYC, Intel Xeon).", "melt and quench of the insulator on the channel with PET-MAD, 10 runs (262 atoms): 617 to 1,680 s each on 16 vCPUs (AMD EPYC, Intel Xeon).", "r²SCAN relaxation of the stack in our DFT code, 10 runs (262 atoms): 230 to 549 s each on 16 vCPUs (AMD EPYC, Intel Xeon)."]}